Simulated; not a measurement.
{"formula": "IrAsO4", "space_group": "I4_1md", "property": "relaxed structure and formation energy", "method": {"name": "r²SCAN", "program": "our DFT code", "known_error": "On oxides and halides in our tests, it missed measured formation enthalpies by 0.07 eV per atom and volumes by 1% on average. Its competing phases and elements may have used any of our builds. Put on one zero, their energies agreed within 0.13 meV per atom in nine of ten, but about one magnetic run in fifty ended in another state."}, "notes": ["A learned potential took the relaxation's first steps, and DFT finished it. No distortion of lower symmetry was looked for, except any that an order of spins or orbitals brings, so the crystal may be unstable against one.", "The values with spin–orbit coupling rest on a further run, with no atom moved. All the others leave it out. In our tests on six compounds, our DFT code and VASP differed by 0.01 eV per atom on average in the coupling's effect on the formation energy.", "The hull is built from a list of measured and predicted phases of these elements, in the same method. Most of those were relaxed by a learned potential and then loosely by DFT, which in a few left the potential's cell as it was.", "In our tests the cohesive energies of 22 transition metals missed by 0.4 eV per atom on average, and a compound carries its elements' errors in proportion.", "The states at the Fermi level are averaged over about 0.1 eV.", "A label such as O1 counts that element's sites, in the structure's order.", "The formation energy is relative to fcc Ir, black As (not its usual form) and O₂ molecules.", "Our list of phases has no other structure of this formula, so none was compared."], "structure": {"cell": {"a": 6.388, "c": 6.035}, "sites": [["Ir", "4a", 0, 0, 0], ["As", "4a", 0, 0, 0.4902], ["O", "8b", 0, 0.1872, 0.2608], ["O", "8b", 0, 0.1906, 0.7271]], "relaxed_in": "r²SCAN", "before_relaxation": {"source": "a calculated one from the Alexandria database", "space_group": "I4_1md", "cell": {"a": 6.496, "c": 6.167}, "sites": [["Ir", "4a", 0, 0, 0], ["As", "4a", 0, 0, 0.4957], ["O", "8b", 0, 0.191, 0.2541], ["O", "8b", 0, 0.1935, 0.7366]]}}, "values": {"formation_energy_eV_per_atom": -0.994, "energy_above_hull_meV_per_atom": 100, "cohesive_energy_eV_per_atom": 4.55, "band_gap_eV": 0.0, "states_at_fermi_level_per_eV_per_atom": 0.28, "unenhanced_sommerfeld_coefficient_mJ_per_K2_per_mol_of_atoms": 0.65, "density_g_per_cm3": 8.93, "volume_Å3_per_atom": 10.26, "magnetic_order": "none", "formation_energy_with_spin_orbit_eV_per_atom": -1.006, "band_gap_with_spin_orbit_eV": 0.0, "dimensions_of_bonding": 3, "is_polar": true, "nearest_neighbours_Å": {"As–O": 1.83, "Ir–O": 1.98}, "neighbours": {"Ir": "6 O (2 at 1.98, 2 at 2.00 and 2 at 2.05 Å) [IrO₆ octahedron, angles 73 to 106°]", "As": "6 O (2 at 1.83, 2 at 1.88 and 2 at 1.98 Å) [AsO₆ octahedron, angles 81 to 99°]", "O1": "1 As at 1.83 Å and 2 Ir at 1.98 and 2.00 Å", "O2": "2 As at 1.88 and 1.98 Å and 1 Ir at 2.05 Å"}, "shortest_distances_of_other_pairs_Å": {"Ir–Ir": 3.53}, "lowest_mixture_of_other_formulas": [{"formula": "AsO2", "space_group": "Pnma", "share_of_atoms": 0.5, "formation_energy_eV_per_atom": -1.238, "structure_is_from": "the Materials Project"}, {"formula": "IrO2", "space_group": "P4_2/mnm", "share_of_atoms": 0.5, "formation_energy_eV_per_atom": -0.949, "structure_is_from": "the Materials Project"}], "energy_above_that_mixture_meV_per_atom": 100}, "notes_on_the_results": {"notes": ["Through its 6 O, Ir shares edges with 2 As, and corners with 4 Ir (Ir–O–Ir 125°) and 4 As. Through its 6 O, As shares edges with 2 Ir, and corners with 4 Ir and 4 As (As–O–As 133°).", "The relaxed crystal is itself among the listed phases, one built by analogy with a form of RhAsO₄.", "No lower state came from starting with parallel or opposed spins. The first, coarse run had moments, which died in the relaxation.", "It has no gap, as the valence and conduction bands overlap, by at least 0.24 eV.", "With spin–orbit coupling it has no gap, as the valence and conduction bands overlap by at least 0.08 eV. Without it there is none, as they overlap by at least 0.24 eV. The two overlaps come from different k-points, so a change in them needn't all be the coupling's."]}, "run_times": {"relaxation_and_ground_state": ["The learned potential PET-MAD, first guess at the structure, which DFT may not use (12 atoms): 10 s on 4 vCPUs (AMD EPYC).", "Our DFT code, r²SCAN single point, 6 runs (12 atoms): from 9 s (6×6×6 k-mesh, light settings) to 19 s (9×9×9 k-mesh) on 4 vCPUs (AMD EPYC), summing to 86 s.", "Our DFT code, r²SCAN single point, 4 runs (24 atoms, 108 k-points, spin-polarised, light settings): 13 to 14 s each on 16 vCPUs (AMD EPYC), summing to 55 s.", "Our DFT code, r²SCAN relaxation, 2 runs (12 atoms, 7×7×7 k-mesh, spin-polarised, 8 steps): 18 to 19 s each on 16 vCPUs (AMD EPYC).", "Our DFT code, r²SCAN single point with band energies, 2 runs (12 atoms, 7×7×7 k-mesh): 10 s (bands at 163 k-points) and 18 s (bands at 572 k-points) on 16 vCPUs (AMD EPYC).", "Our DFT code, r²SCAN single point with band energies (12 atoms, 7×7×7 k-mesh, bands at 8 k-points): 12 s on 4 vCPUs (AMD EPYC).", "Our DFT code, r²SCAN single point with density of states (12 atoms, 192 k-points, 1,536-point k-mesh for the density of states): 22 s on 4 vCPUs (AMD EPYC).", "Our DFT code, r²SCAN+SOC single point with density of states (12 atoms, 192 k-points, 1,536-point k-mesh for the density of states): 28 s on 16 vCPUs (AMD EPYC).", "Our DFT code, r²SCAN+SOC single point with band energies (12 atoms, 192 k-points, bands at 11 k-points): 12 s on 16 vCPUs (AMD EPYC).", "Together these used 51 vCPU-minutes."]}}